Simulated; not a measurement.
{"formula": "Ca5CoO6", "space_group": "C2/m", "property": "magnetic ordering temperature, exchange couplings and magnons", "method": {"name": "r²SCAN+U (U = 2.3 eV on Co) fit to collinear orders' energies, with a classical Monte Carlo", "program": "The DFT code and UppASD 6.0.2", "known_error": "On oxides and fluorides with a U it was mostly too low, and came within a quarter of the measured ordering temperature for 7 of 9 in our first test but only 1 of 11 in a second, where it gave 0.1 to 2 times the measured one, and it was far too high for a ferromagnetic iodide."}, "notes": ["These values belong to the calculated collinear order, which may well not be the real one, and another order would have others.", "The couplings are from the energies of collinear orders, with the relaxed crystal held. 10 runs were made, in cells of up to 24 atoms. The k-meshes have 30 to 32 points.", "The model leaves out anisotropy, which can hold a collinear order against a small gain.", "The Curie–Weiss temperature is much rougher than an ordering temperature, and can have the wrong sign where couplings compete.", "A coupling's neighbours are the number of such pairs that an atom of its first site has, on average.", "With the same couplings, quantum spins S would have mean-field and Curie–Weiss temperatures (S + 1)/S times as large as these classical ones.", "With a U the couplings and magnons may still be too strong. Classical spins order too low, which can hide that in the temperature.", "The remaining notes are on the crystal's structure and ground state.", "In our tests on oxides, the gap in r²SCAN with a U missed measured ones by 0.5 eV on average, and was about as often too wide as too narrow.", "r²SCAN+U can choose the wrong magnetic order, or give one to a crystal that really has none."], "caution": "Some of these results are doubtful; see the notes after them.", "structure": {"cell": {"a": 5.76, "b": 10.001, "c": 5.757, "beta": 109.44}, "sites": [["Ca", "2a", 0, 0, 0], ["Ca", "4g", 0, 0.3361, 0], ["Ca", "4h", 0, 0.1675, 0.5], ["Co", "2d", 0, 0.5, 0.5], ["O", "4i", 0.2593, 0, 0.7417], ["O", "8j", 0.2434, 0.3385, 0.7457]], "relaxed_in": "r²SCAN+U (U = 2.3 eV on Co)", "starting_structure": "a calculated one from the Alexandria database"}, "values": {"curie_temperature_K": null, "mean_field_temperature_K": null, "curie_weiss_temperature_K": -0.54, "model_keeps_the_order": false, "magnon_bandwidth_meV": null, "mean_spins_with_what_they_induce_μB": {"Co": 3.0}, "chief_couplings": [{"pair": "Co–Co", "distance_Å": 5.76, "neighbours": 2, "J_meV": 0.04}, {"pair": "Co–Co", "distance_Å": 5.76, "neighbours": 4, "J_meV": -0.01}, {"pair": "Co–Co", "distance_Å": 5.76, "neighbours": 2, "J_meV": 0.0}, {"pair": "Co–Co", "distance_Å": 6.65, "neighbours": 2, "J_meV": -0.09}, {"pair": "Co–Co", "distance_Å": 7.44, "neighbours": 4, "J_meV": 0.0}]}, "ground_state": {"method": "r²SCAN+U", "program": "dft", "energy_above_hull_meV_per_atom": 39, "magnetic_order": "ferromagnetic", "kind_of_order_is_decided_in_this_method": false}, "notes_on_the_results": {"notes": ["They are fitted to E = −Σ J e·e over pairs of unit vectors, so a positive J favours parallel spins. There are 5 couplings, out to 7.4 Å, which take in those of longer bonds. They have as many terms as there are energies, so nothing tests the fit. One of the orders lies 0.19 meV per spin below the calculated order.", "All of one atom's couplings add up to: Co −0.14 meV.", "Cooled in UppASD, the model ends in another collinear order, 0.19 meV per spin below this order. In that state the Co–Co pairs at 5.76 Å that are parallel in this order have a mean cosine of −0.50, and the Co–Co pairs at 6.65 Å that are parallel in this order have a mean cosine of −1.00.", "In a classical Monte Carlo (UppASD) the cooled state orders at 0.48 K, against 0.96 K in mean field. Since that state isn't the collinear order that was calculated, neither of its temperatures is given as a value. In one direction the order has next to no stiffness, so the Monte Carlo's figure depends much on the shape of the sample that was simulated, and isn't given as a value.", "The remaining notes are on the crystal's structure and ground state.", "The magnetic order is undecided, since the lowest states are too close to rank with confidence.", "The gap depends on the order: in r²SCAN+U and on the same k-points, another state, with opposed spins and no net moment, has a gap that is 0.14 eV wider."]}, "run_times": {"this_property": ["r²SCAN+U single point, 6 runs (24 atoms, spin-polarised): from 17 s to 40 s (both of those: 30 k-points) on 4 vCPUs (AMD EPYC), summing to 2.4 min.", "r²SCAN+U single point, 4 runs (24 atoms, 32 k-points, spin-polarised): 11 to 16 s each on 16 vCPUs (AMD EPYC), summing to 50 s.", "UppASD, classical Heisenberg Monte Carlo temperature scan with the model's ground state (1 spin and 7 couplings per cell, supercells of some thousands of spins): 29 s on 16 vCPUs (AMD EPYC).", "Together these used 31 vCPU-minutes."]}}